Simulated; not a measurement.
{"formula": "PdTe2", "space_group": "P-3m1", "property": "barrier to an atom's migration", "of": {"atom": "Te", "mechanism": "vacancy", "path": "the easiest"}, "method": {"name": "r²SCAN+rVV10 in a supercell, on paths from nudged elastic bands in the learned potential PET-MAD", "program": "The DFT code, with UPET 0.3.1 and ASE 3.30 for the paths"}, "notes": ["The barrier is the least energy, above the lowest form of one isolated vacancy, at which the hops that were found join into an endless path. The energy to make the vacancy, its binding to other defects, and zero-point motion are left out.", "The supercell has 54 atoms and repeats every 12.2 Å, with the crystal's lattice held. The vacancy is neutral, since the crystal is a metal.", "The potential's own figures and the size corrections come from structures that the learned potential PET-MAD relaxed and DFT didn't. The potential was trained on r²SCAN.", "Each energy has its own size correction, for the strain between the defect and its periodic copies, which the potential finds in a cell of 324 atoms.", "The search follows a limited number of forms and hops, and can miss a lower path.", "Fixed settings of the search for hops, unless a run says otherwise: BFGS relaxes the defect's forms to 0.015 eV/Å or for 150 steps, whichever comes first. Each hop is first relaxed halfway along, in up to 5 of the roomiest ways past the atoms in between. Only hops that may bear on a barrier, and a few more, get a band, by one of those ways. Another way gets one only if its middle lies below that band's top, so a lower way can be missed. A band starts with 5 to 9 images between its ends, and has springs of 1 eV/Å² and the improved tangent. FIRE moves it to 0.3 eV/Å or for 25 steps, and then, with its top image climbing and looser limits for the others, to 0.04 eV/Å or for 80 steps. A band that passes a resting place is split there. A top image that hasn't settled is then moved on its own, by BFGS. A hop is given up if its ends relax to other places, if over 0.12 eV/Å is left on its top image, or if an atom jumps over 2.2 Å between images. In a larger cell BFGS relaxes each form and saddle to 0.01 eV/Å or for 110 steps, with a saddle kept from moving along its band. Any band still running 120 minutes into the search is stopped, and so is any relaxation at 180 minutes.", "Fixed settings of DFT's correction of a hop: it takes up to 10 quasi-Newton steps, which start from the potential's force constants and move no atom over 0.2 Å. They end once the next is predicted to change the energy by under 0.02 eV, or 0.06 after the last that is allowed, and that change is added. A saddle whose first forces reach 0.15 eV/Å (rms) is also tested by a step off it, if any step is left.", "The values leave out spin–orbit coupling."], "caution": "Some of these results are doubtful; see the notes after them.", "structure": {"cell": {"a": 4.052, "c": 5.161}, "sites": [["Pd", "1a", 0, 0, 0], ["Te", "2d", "1/3", "2/3", 0.2658]], "relaxed_in": "r²SCAN+rVV10", "starting_structure": "a measured one from the Crystallography Open Database"}, "values": {"barrier_eV": 0.76, "path_crosses_the_crystal": "in the ab plane", "hops_calculated_in_DFT": [{"between": "two Te sites", "length_Å": 3.36, "saddle_above_the_lowest_form_eV": 0.76}], "neighbours_of_the_moving_atom": {"at_the_limiting_saddle": "4 Pd at 3.16 Å and 4 Te at 3.34 to 3.37 Å", "nearest_other_atom_there": "Te at 4.11 Å", "nearest_Pd_there_had_they_not_moved": "3.28 Å", "nearest_Pd_when_it_is_on_its_lattice_site": "3 at 2.71 Å"}, "size_correction_in_the_barrier_eV": 0.0, "by_the_learned_potential_alone": {"barrier_eV": 0.72, "energies_along_the_limiting_hop_without_size_correction_eV": [0.0, 0.22, 0.46, 0.58, 0.73, 0.61, 0.44, 0.25, 0.01], "limiting_hop_bows_by_Å": 0.1}}, "ground_state": {"method": "r²SCAN+rVV10", "program": "dft", "energy_above_hull_meV_per_atom": 0, "magnetic_order": "none"}, "notes_on_the_results": {"notes": ["For the vacancy, DFT's energy is that of a structure which the potential relaxed and DFT didn't, since DFT's forces on it were already small.", "On the potential's vacancy and saddle, r²SCAN+rVV10 found forces of 0.06 eV/Å (rms). Relaxing the saddle in r²SCAN+rVV10 moved atoms by up to 0.04 Å. That took 1 step for the saddle.", "Of 4 candidate hops, the potential has a finished band for 3. With no correction for the cell's size, it has the limiting hop's top at 0.73 eV. The lowest hops that this calculation left to the potential are one of 4.05 Å along a, with its top at 1.82 eV; one of 3.61 Å, at 1.89 eV. Those with no finished band include one of 5.16 Å along c, whose roughly relaxed middle lies at 3.97 eV.", "Joining hops into one network in all three directions takes 1.88 eV, by a calculation that rests partly on structures which only the potential relaxed.", "To the potential this lattice is squeezed, with a mean pressure of 1.7 GPa, which can shift its own values.", "In the supercell the potential has 0.73 eV for the saddle that limits its own easiest path, and on the same structures, with no atom moved, a second potential, PET-OMat, has 0.56 eV."]}, "run_times": {"this_property": ["The learned potential PET-MAD, relaxations and nudged elastic bands for a vacancy's hops, then single points of the smaller cell in PET-OMat (53 atoms, at least 3 paths, minima and saddles relaxed again with 323 atoms): 1.8 min on 16 vCPUs (AMD EPYC).", "The learned potential PET-MAD, finite-difference Hessian to precondition DFT's steps, 2 runs (53 atoms): 32 to 35 s each on 4 vCPUs (AMD EPYC).", "r²SCAN+rVV10 single point, 3 runs (53 atoms, 50 k-points): 58 s to 1.7 min each on 16 vCPUs (AMD EPYC), summing to 4.3 min.", "Together these used 1.7 vCPU-hours."]}}